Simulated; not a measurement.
{"formula": "MoSe2", "space_group": "P6_3/mmc", "property": "a dopant's or impurity's charge states, levels and formation energy", "of": {"defect": "Sr on Mo's site"}, "series": ["Guests on Mo's site in MoSe2 (P6_3/mmc)", "Sr on Mo's site in different crystals"], "results": {"r²SCAN+rVV10": {"method": {"name": "r²SCAN+rVV10 supercell at one k-point, searched from several starting structures in PBEsol, corrected for its size, and set against HSE06's band edges, with the energies of the states that are stable or nearly so from a larger supercell of 114 atoms at four k-points", "program": "VASP 6.6.1 for the supercells and the alignment of the band edges, and our DFT code for the host's permittivities, gap in HSE06 and competing phases, with our own scripts for the search, the relaxations and the size correction", "known_error": "As it's run here, against 16 measured levels of s and p elements on a site (12 in Si or Ge), this method was 0.09 eV off on average, or 7% of the gap (34% at worst), where guessing mid-gap is 31% off. That passed our mark. It gave no value for 2 more. The tests of the method as it's run here weren't blind: the calculation, and our rules for which values count, were refined after results on those cases had been seen, though nothing was fitted to them. Formation energies were checked only for 8 interstitial 3d metals in Si, and were 0.43 eV (16%) from measured ones on average, and mostly too low.", "formation_energies": "They are VASP's, all lowered by 0.02 eV, which is our DFT code's difference from it on single points at a charge of −1, each with its own elements. That is because VASP's PAW files here are lighter."}, "values": {"host_band_gap_in_HSE06_eV": 1.39, "stable_charges": [0, -1, -2, -3], "further_charges_may_be_stable": true, "transition_levels": [{"charges": "0/-1", "above_valence_band_eV": 0.14, "below_conduction_band_eV": 1.25}, {"charges": "-1/-2", "above_valence_band_eV": 0.86, "below_conduction_band_eV": 0.53}, {"charges": "-2/-3", "above_valence_band_eV": 1.14, "below_conduction_band_eV": 0.25}], "formation_energy_with_fermi_level_at_valence_band_top_eV": {"0": 5.59, "-1": 5.74, "-2": 6.59, "-3": 7.74, "-4": 9.29}, "formation_energy_with_fermi_level_in_mid_gap_eV": 5.04, "growth_for_these_energies": {"favours_the_defect": "most", "chemical_potentials_from_elements_at_0_K_eV": {"Sr": -4.74, "Mo": -2.27}, "in_equilibrium_with": ["elemental Se", "solid SrSe from the Materials Project"]}, "unpaired_electrons": {"0": 0, "-1": null, "-2": 2, "-3": 1}, "capture_of_a_carrier": {"charge_before": -2, "captures": "hole", "zero_phonon_line_eV": 0.86, "relaxation_energy_eV": 0.09, "mean_phonon_energy_meV": 14, "huang_rhys_factor": 6.1, "classical_barrier_to_nonradiative_capture_eV": 1.71, "emission_peak_if_radiative_eV": 0.77, "emission_width_at_300_K_eV": 0.16}}, "bader_charges": {"method": "Bader's partition of r²SCAN+rVV10's density in our DFT code, on VASP's structures and spins, in units of e. They are usually much smaller than formal charges.", "by_the_cell's_charge": {"0": {"guest": 1.28, "atom_that_it_replaces": 1.07, "nearest_neighbours": [{"element": "Se", "count": 6, "mean_charge": -0.62, "in_the_perfect_crystal": -0.53}]}, "−1": {"guest": 1.27, "atom_that_it_replaces": 1.07, "nearest_neighbours": [{"element": "Mo", "count": 2, "mean_charge": 1.06, "in_the_perfect_crystal": 1.07}, {"element": "Se", "count": 6, "mean_charge": -0.66, "in_the_perfect_crystal": -0.53}]}, "−2": {"guest": 1.25, "atom_that_it_replaces": 1.07, "nearest_neighbours": [{"element": "Mo", "count": 4, "mean_charge": 1.03, "in_the_perfect_crystal": 1.07}, {"element": "Se", "count": 6, "mean_charge": -0.69, "in_the_perfect_crystal": -0.53}]}, "−3": {"guest": 1.24, "atom_that_it_replaces": 1.07, "nearest_neighbours": [{"element": "Mo", "count": 6, "mean_charge": 1.0, "in_the_perfect_crystal": 1.07}, {"element": "Se", "count": 6, "mean_charge": -0.72, "in_the_perfect_crystal": -0.53}]}}}, "second_code": {"method": "Our DFT code repeated the stable states in r²SCAN+rVV10 as single points on VASP's structures and spins, with its own PAW files and its own energies of the elements. It then searched each for a lower electronic state, with the spin free and the atoms held. The structures, the band edges, any change in a larger supercell and any hydrogen-like estimate are taken from the first calculation, so those aren't checked.", "levels_above_valence_band": {"(0/−1)": {"VASP_eV": 0.14, "dft_eV": 0.13, "difference_as_percent_of_the_gap": -0.6}, "(−1/−2)": {"VASP_eV": 0.86, "dft_eV": 0.87, "difference_as_percent_of_the_gap": 0.6}, "(−2/−3)": {"VASP_eV": 1.14, "dft_eV": 1.15, "difference_as_percent_of_the_gap": 0.3}}, "formation_energy_from_the_elements_in_mid_gap": {"VASP_eV": 2.58, "dft_eV": 2.56, "difference_as_percent": -0.8}, "search_by_charge": {"0": "It found no state more than 0.05 eV lower.", "−1": "It found no state more than 0.05 eV lower.", "−2": "It found no state more than 0.05 eV lower.", "−3": "It found no state more than 0.05 eV lower."}}, "g0w0": {"method": "Our DFT code ran G₀W₀ from r²SCAN, without spin–orbit coupling, on the host's own cell, with a k-mesh of 5×5×2, and on the defect's closed shells, with the supercell's 54 sites and one k-point. A closed shell's quasiparticle gives the level with the atoms held, and our own code corrects that for the cell's size, taking its charge as a point. It also adds the change that treating the layers as dielectric slabs makes to r²SCAN+rVV10's level in that cell. VASP's energy of the relaxation that follows is added where an electron leaves, and subtracted where one arrives. A level that takes several electrons at once is the mean of its steps. These levels weren't converged in the cell's size or checked against measurements, and a d or f level can depend strongly on the functional from which G₀W₀ starts.", "host's_gap_eV": 1.3, "levels": {"(0/−1)": {"r²SCAN+rVV10's_level_as_percent_of_HSE06's_gap": 10, "G₀W₀'s_level_above_its_valence_band_eV": 0.1, "as_percent_of_its_gap": 7, "steps": [{"from_charge": 0, "to_charge": -1, "G₀W₀'s_level_with_the_atoms_held_eV": 0.4, "r²SCAN+rVV10's_relaxation_energy_eV": 0.16, "change_in_a_larger_supercell_eV": -0.14}]}}}}, "HSE06": {"method": {"name": "HSE06 supercell at one k-point, with the atoms relaxed from where r²SCAN+rVV10 left them after a search in PBEsol, and corrected for its size, with r²SCAN+rVV10's changes of energy in a larger supercell of 114 atoms at four k-points", "program": "Our DFT code, after the semilocal runs in VASP 6.6.1, with our own scripts for the search, the relaxations and the size correction", "known_error": "As it's run here, against 18 measured levels of s and p elements on a site (13 in Si or Ge), this method was 0.08 eV off on average, or 9% of the gap (36% at worst), and mostly too high, where guessing mid-gap is 32% off. That passed our mark. The tests of the method as it's run here weren't blind: the calculation, and our rules for which values count, were refined after results on those cases had been seen, though nothing was fitted to them."}, "values": {"host_band_gap_eV": 1.41, "stable_charges": [0, -1, -2, -3], "further_charges_may_be_stable": true, "transition_levels": [{"charges": "0/-1", "above_valence_band_eV": 0.05, "below_conduction_band_eV": 1.36}, {"charges": "-1/-2", "above_valence_band_eV": 0.82, "below_conduction_band_eV": 0.59}, {"charges": "-2/-3", "above_valence_band_eV": 1.08, "below_conduction_band_eV": 0.34}], "capture_of_a_carrier": {"charge_before": -2, "captures": "hole", "zero_phonon_line_eV": 0.82, "relaxation_energy_eV": 0.02, "mean_phonon_energy_meV": null, "huang_rhys_factor": null, "classical_barrier_to_nonradiative_capture_eV": null, "emission_peak_if_radiative_eV": 0.79, "emission_width_at_300_K_eV": 0.08}}}, "DD-RSH-CAM": {"method": {"name": "DD-RSH-CAM supercell at one k-point, with the atoms relaxed from where r²SCAN+rVV10 left them after a search in PBEsol, and corrected for its size, with r²SCAN+rVV10's changes of energy in a larger supercell of 114 atoms at four k-points", "program": "Our DFT code, after the semilocal runs in VASP 6.6.1, with our own scripts for the search, the relaxations and the size correction", "known_error": "As it's run here, against 16 measured levels of s and p elements on a site (13 in Si or Ge), this method was 0.10 eV off on average, or 10% of the gap (42% at worst), and mostly too high, where guessing mid-gap is 31% off. That passed our mark. It gave no value for 2 more. The tests of the method as it's run here weren't blind: the calculation, and our rules for which values count, were refined after results on those cases had been seen, though nothing was fitted to them."}, "values": {"host_band_gap_eV": 1.38, "stable_charges": [0, -1, -2, -3], "further_charges_may_be_stable": true, "transition_levels": [{"charges": "0/-1", "above_valence_band_eV": 0.05, "below_conduction_band_eV": 1.33}, {"charges": "-1/-2", "above_valence_band_eV": 0.82, "below_conduction_band_eV": 0.56}, {"charges": "-2/-3", "above_valence_band_eV": 1.07, "below_conduction_band_eV": 0.31}], "capture_of_a_carrier": {"charge_before": -2, "captures": "hole", "zero_phonon_line_eV": 0.82, "relaxation_energy_eV": 0.02, "mean_phonon_energy_meV": null, "huang_rhys_factor": null, "classical_barrier_to_nonradiative_capture_eV": null, "emission_peak_if_radiative_eV": 0.8, "emission_width_at_300_K_eV": 0.08}}}}, "agreement": "The functionals r²SCAN+rVV10, HSE06 and DD-RSH-CAM agree that this defect can turn negative (an acceptor level), and that it is stable at a charge of 0, −1, −2 and −3. A level counts here however deep it is, and needn't dope the crystal. Further charges may be stable in each. Of the levels that can be compared, (0/−1) differs most: r²SCAN+rVV10, HSE06 and DD-RSH-CAM put it 10%, 4% and 4% of the way up their gaps, and differ by 6% of the gap. These results aren't independent: the hybrids start from r²SCAN+rVV10's structures and spins, or from each other's, and try no other charge, and r²SCAN+rVV10 takes HSE06's band edges.", "formation_energy_from_the_elements_in_mid_gap": {"about": "The guest comes from its element at 0 K, and any atom that it replaces returns to its own, so no compound limits their chemical potentials. The Fermi level is in the middle of HSE06's gap, and each method has its own lowest charge there. The elements have r²SCAN's structures and magnetic orders in each method, but for weak moments and moves worth under 0.05 eV, and any change that r²SCAN found in a larger supercell is added in each. Unless it's noted otherwise, the r²SCAN and rev-vdW-DF2 values are VASP's, shifted by our DFT code's difference from it on single points in r²SCAN. The HSE06 value comes from the same code and supercells as its levels, with no dispersion forces. The rev-vdW-DF2 value comes from single points in VASP on r²SCAN's structures and spins, at each charge within 0.5 eV of the lowest in r²SCAN. HSE06's and rev-vdW-DF2's formation energies haven't been checked against measurements. HSE06's value rests on elemental Mo, and a hybrid is poorly suited to a metal with partly filled d bands.", "r²SCAN+rVV10": {"program": "VASP, shifted towards our DFT code", "charge": -1, "energy_eV": 2.56}, "HSE06": {"program": "our DFT code", "charge": -1, "energy_eV": 2.9, "by_charge_with_fermi_level_at_valence_band_top_eV": {"0": 3.56, "−1": 3.6, "−2": 4.42, "−3": 5.5}}, "rev-vdW-DF2": {"program": "VASP, shifted towards our DFT code", "charge": -1, "energy_eV": 2.52}, "agreement": {"on_the_sign": "they agree", "spread_eV": 0.38, "spread_as_percent_of_the_mean_size": 14}}, "explaining_quantities": {"about": "These are for the first supercell, and the charges that came out stable, except those whose energy is only an estimate. Each functional relaxes from the last one's structure, and stops once it's predicted to gain under 8 meV more (16 in r²SCAN, after its first step), so distances may be a few hundredths of an Å off its own minimum, or still the last one's. One k-point can split bonds that should be equal, by as much as 6% for a soft centre in a narrow gap, and so a splitting of that size doesn't show a real distortion. A guest's move off its site may be false too. Orbitals are Kohn–Sham ones at the supercell's one k-point, which misses the band edges, and count from that functional's own valence-band top with no correction for the cell's charge, so they aren't transition levels. The nearest atoms needn't all be bonded.", "host_band_edges_on_r²SCAN+rVV10's_structure_with_the_mean_potentials_aligned": {"r²SCAN+rVV10": {"valence_band_top_eV": 0.0, "conduction_band_bottom_eV": 0.98}, "HSE06": {"valence_band_top_eV": -0.24, "conduction_band_bottom_eV": 1.15}}, "host_static_permittivity_in_r²SCAN_principal_values": [6.8, 16.4, 16.4], "r²SCAN+rVV10": {"moments_and_shares": "within VASP's atomic spheres", "nearest_atoms_of_the_replaced_atom_Å": {"Se": [2.52, 2.52, 2.53, 2.53, 2.53, 2.53]}, "by_charge": {"0": {"nearest_atoms_Å": {"Se": [2.76, 2.76, 2.76, 2.85, 2.86, 2.86], "Mo": [3.4, 3.4, 3.44, 3.44]}, "guest_off_its_site_Å": 0.23, "largest_move_of_a_host_atom_Å": 0.41, "the_cell's_moment_μB": 0, "highest_filled_orbital": {"eV": -0.22, "percent_on_the_guest": 2}, "lowest_empty_orbital": {"eV": 0.1, "percent_on_the_guest": 3}}, "-1": {"is_settled": false, "nearest_atoms_Å": {"Se": [2.78, 2.79, 2.79, 2.79, 2.8, 2.8], "Mo": [3.38, 3.39, 3.4, 3.4, 3.43, 3.44]}, "guest_off_its_site_Å": 0.03, "largest_move_of_a_host_atom_Å": 0.3, "the_cell's_moment_μB": 1, "moment_on_the_guest_μB": 0.03, "highest_filled_orbital": {"eV": 0.02, "percent_on_the_guest": 4}, "lowest_empty_orbital": {"eV": 0.5, "percent_on_the_guest": 4}}, "-2": {"no_atom_moved_in_this_functional": true, "nearest_atoms_Å": {"Se": [2.79, 2.79, 2.8, 2.81, 2.81, 2.81], "Mo": [3.4, 3.4, 3.41, 3.41, 3.41, 3.41]}, "guest_off_its_site_Å": 0.02, "largest_move_of_a_host_atom_Å": 0.3, "the_cell's_moment_μB": 2, "moment_on_the_guest_μB": 0.06, "highest_filled_orbital": {"eV": 0.43, "percent_on_the_guest": 4}, "lowest_empty_orbital": {"eV": 0.84, "percent_on_the_guest": 4}}, "-3": {"no_atom_moved_in_this_functional": true, "nearest_atoms_Å": {"Se": [2.79, 2.79, 2.79, 2.8, 2.8, 2.8], "Mo": [3.38, 3.38, 3.39, 3.39, 3.4, 3.4]}, "guest_off_its_site_Å": 0.02, "largest_move_of_a_host_atom_Å": 0.28, "the_cell's_moment_μB": 1, "moment_on_the_guest_μB": 0.04, "highest_filled_orbital": {"eV": 0.8, "percent_on_the_guest": 3}, "lowest_empty_orbital": {"eV": 0.99, "percent_on_the_guest": 4}}}}, "HSE06": {"moments_and_shares": "Hirshfeld's and Voronoi's, in our DFT code", "nearest_atoms_of_the_replaced_atom_Å": {"Se": [2.51, 2.51, 2.51, 2.51, 2.52, 2.52]}, "by_charge": {"0": {"nearest_atoms_Å": {"Se": [2.76, 2.77, 2.77, 2.83, 2.85, 2.85], "Mo": [3.41, 3.42, 3.43, 3.44, 3.44, 3.45]}, "guest_off_its_site_Å": 0.19, "largest_move_of_a_host_atom_Å": 0.41, "the_cell's_moment_μB": 0, "highest_filled_orbital": {"eV": -0.29, "percent_on_the_guest": 1}, "lowest_empty_orbital": {"eV": 0.41, "percent_on_the_guest": 4}}, "-1": {"nearest_atoms_Å": {"Se": [2.79, 2.79, 2.8, 2.8, 2.81, 2.81], "Mo": [3.39, 3.4, 3.4, 3.41, 3.42, 3.42]}, "guest_off_its_site_Å": 0.02, "largest_move_of_a_host_atom_Å": 0.32, "the_cell's_moment_μB": 1, "moment_on_the_guest_μB": 0.05, "highest_filled_orbital": {"eV": -0.04, "percent_on_the_guest": 4}, "lowest_empty_orbital": {"eV": 0.96, "percent_on_the_guest": 4}}, "-2": {"nearest_atoms_Å": {"Se": [2.78, 2.78, 2.79, 2.79, 2.8, 2.8], "Mo": [3.39, 3.39, 3.41, 3.41, 3.42, 3.42]}, "guest_off_its_site_Å": 0.03, "largest_move_of_a_host_atom_Å": 0.31, "the_cell's_moment_μB": 2, "moment_on_the_guest_μB": 0.1, "highest_filled_orbital": {"eV": 0.46, "percent_on_the_guest": 5}, "lowest_empty_orbital": {"eV": 1.3, "percent_on_the_guest": 4}}, "-3": {"nearest_atoms_Å": {"Se": [2.78, 2.78, 2.78, 2.78, 2.79, 2.79], "Mo": [3.37, 3.39, 3.39, 3.4, 3.41, 3.41]}, "guest_off_its_site_Å": 0.01, "largest_move_of_a_host_atom_Å": 0.29, "the_cell's_moment_μB": 1, "moment_on_the_guest_μB": 0.05, "highest_filled_orbital": {"eV": 0.88, "percent_on_the_guest": 5}, "lowest_empty_orbital": {"eV": 1.54, "percent_on_the_guest": 0}}}}, "DD-RSH-CAM": {"moments_and_shares": "Hirshfeld's and Voronoi's, in our DFT code", "nearest_atoms_of_the_replaced_atom_Å": {"Se": [2.51, 2.51, 2.52, 2.52, 2.52, 2.52]}, "by_charge": {"0": {"nearest_atoms_Å": {"Se": [2.76, 2.77, 2.77, 2.83, 2.86, 2.86], "Mo": [3.41, 3.42, 3.43, 3.44, 3.44, 3.44]}, "guest_off_its_site_Å": 0.2, "largest_move_of_a_host_atom_Å": 0.41, "the_cell's_moment_μB": 0, "highest_filled_orbital": {"eV": -0.27, "percent_on_the_guest": 1}, "lowest_empty_orbital": {"eV": 0.42, "percent_on_the_guest": 4}}, "-1": {"nearest_atoms_Å": {"Se": [2.79, 2.8, 2.81, 2.81, 2.81, 2.81], "Mo": [3.39, 3.39, 3.4, 3.4, 3.42, 3.42]}, "guest_off_its_site_Å": 0.02, "largest_move_of_a_host_atom_Å": 0.32, "the_cell's_moment_μB": 1, "moment_on_the_guest_μB": 0.05, "highest_filled_orbital": {"eV": -0.04, "percent_on_the_guest": 4}, "lowest_empty_orbital": {"eV": 0.95, "percent_on_the_guest": 5}}, "-2": {"nearest_atoms_Å": {"Se": [2.79, 2.79, 2.8, 2.8, 2.8, 2.8], "Mo": [3.39, 3.39, 3.41, 3.41, 3.42, 3.42]}, "guest_off_its_site_Å": 0.03, "largest_move_of_a_host_atom_Å": 0.31, "the_cell's_moment_μB": 2, "moment_on_the_guest_μB": 0.1, "highest_filled_orbital": {"eV": 0.43, "percent_on_the_guest": 4}, "lowest_empty_orbital": {"eV": 1.27, "percent_on_the_guest": 5}}, "-3": {"nearest_atoms_Å": {"Se": [2.78, 2.78, 2.79, 2.79, 2.8, 2.8], "Mo": [3.37, 3.39, 3.39, 3.4, 3.41, 3.41]}, "guest_off_its_site_Å": 0.01, "largest_move_of_a_host_atom_Å": 0.29, "the_cell's_moment_μB": 1, "moment_on_the_guest_μB": 0.05, "highest_filled_orbital": {"eV": 0.83, "percent_on_the_guest": 5}, "lowest_empty_orbital": {"eV": 1.53, "percent_on_the_guest": 1}}}}}, "structure": {"host": {"relaxed_in": "r²SCAN+rVV10", "relaxed_by": "our DFT code", "cell": {"a": 3.305, "c": 13.093}, "sites": [["Mo", "2c", "1/3", "2/3", 0.25], ["Se", "4f", "1/3", "2/3", 0.6234]], "starting_structure": "a calculated one from the Materials Project"}, "defect_in_r²SCAN+rVV10": {"supercell_vectors_Å": [[9.916, 0.0, 0.0], [4.958, 8.588, 0.0], [0.0, 0.0, 13.093]], "the_16_nearest_atoms_from_the_guest_by_charge_Å": {"0": [["Se", 1.93, -1.2, -1.57], ["Se", -0.06, 2.27, -1.57], ["Se", -1.97, -1.15, -1.56], ["Se", -1.81, -1.06, 1.92], ["Se", 1.79, -1.1, 1.94], ["Se", -0.05, 2.1, 1.95], ["Mo", 1.58, 3.0, 0.28], ["Mo", 3.38, -0.14, 0.29], ["Mo", -1.72, 2.97, 0.23], ["Mo", 1.71, -2.98, 0.22], ["Mo", -3.44, -0.09, 0.25], ["Mo", -1.79, -2.95, 0.25], ["Se", 3.16, 1.82, -1.34], ["Se", -3.34, 1.87, -1.38], ["Se", -0.05, -3.85, -1.38], ["Se", 3.2, 1.84, 1.89]], "-1, not settled": [["Se", -1.88, -1.08, -1.74], ["Se", -1.86, -1.07, 1.78], ["Se", -0.02, 2.19, -1.74], ["Se", 1.88, -1.1, -1.75], ["Se", 1.86, -1.09, 1.78], ["Se", -0.02, 2.16, 1.78], ["Mo", 3.38, -0.08, 0.03], ["Mo", 1.63, 2.97, 0.03], ["Mo", -3.4, -0.06, 0.03], ["Mo", -1.74, -2.92, 0.03], ["Mo", 1.76, -2.94, 0.02], ["Mo", -1.66, 3.01, 0.03], ["Se", 3.27, 1.89, -1.59], ["Se", -3.28, 1.89, -1.6], ["Se", 0.0, -3.79, -1.6], ["Se", 3.28, 1.89, 1.65]], "-2": [["Se", -1.87, -1.08, 1.77], ["Se", -1.87, -1.08, -1.77], ["Se", 1.87, -1.1, -1.78], ["Se", 1.87, -1.1, 1.78], ["Se", -0.02, 2.18, -1.77], ["Se", -0.02, 2.17, 1.78], ["Mo", 1.61, 2.99, 0.0], ["Mo", 3.39, -0.1, 0.0], ["Mo", -1.67, 2.97, 0.0], ["Mo", 1.73, -2.94, 0.0], ["Mo", -1.76, -2.93, 0.0], ["Mo", -3.41, -0.07, 0.0], ["Se", 3.24, 1.87, -1.61], ["Se", 3.24, 1.87, 1.61], ["Se", -3.3, 1.89, -1.62], ["Se", -3.3, 1.89, 1.63]], "-3": [["Se", -1.85, -1.06, 1.78], ["Se", -1.86, -1.06, -1.79], ["Se", 1.88, -1.06, -1.78], ["Se", 1.88, -1.06, 1.78], ["Se", 0.01, 2.17, 1.77], ["Se", 0.01, 2.17, -1.77], ["Mo", -1.73, -2.9, 0.0], ["Mo", -3.38, -0.03, 0.0], ["Mo", 1.76, -2.89, 0.0], ["Mo", 3.39, -0.03, 0.0], ["Mo", 1.66, 2.96, 0.0], ["Mo", -1.63, 2.98, 0.0], ["Se", 0.02, -3.77, -1.62], ["Se", 0.02, -3.77, 1.63], ["Se", -3.26, 1.92, 1.62], ["Se", -3.26, 1.92, -1.63]]}}}, "notes": {"on all the methods": ["Charges from 0 to −4 were calculated, in a supercell of 54 atoms whose images lie 9.9 Å apart. There, at one mean-value k-point, away from Γ, VASP relaxed 42 defect structures with PBEsol, and then, with r²SCAN+rVV10, the best at each charge that the defect held. A relaxation stops, often at its first step in the second functional, once it is predicted to gain under 4 meV more in the first or 8 meV in the second (16 after its first step), and that gain is counted. One that runs out of steps may have up to 50 meV left. The size correction (after Kumagai and Oba) uses a static permittivity of 6.8 to 16.4 by axis. That correction takes the crystal as uniform, and served for the search's comparisons of sites, structures and spins in PBEsol and r²SCAN+rVV10, and for relaxation energies. For the formation energies and levels it was then replaced, in each functional and supercell, by a like correction for a Gaussian charge in a stack of dielectric slabs, one for each layer, with 0.6 Å of vacuum between them and the same overall permittivities. That includes a dipole across the nearest gap between layers, whose size was matched to the far atoms' potentials. None of the tests against measurements used the slabs. Of the structures in PBEsol, 20 began from random distortions, at charges of 0, −1, −2, −3 and −4. Where PBEsol left other forms near the best there, the lowest few were relaxed in r²SCAN+rVV10 too. That stage found no clearly lower state that is counted.", "This Sr has no valence electron left to give once the defect's charge is −2, so at 0 the further holes are on the host's atoms.", "At a charge of −1 the larger supercell changed the energy by far more than is usual, so the two cells may have relaxed to different structures, and the energies and levels there are less sure.", "Only the nearest neighbours are listed, so longer bonds may be left out.", "Every value leaves out spin–orbit coupling, which in r²SCAN+rVV10 hardly changes the host's gap.", "The host was relaxed with its symmetry kept. On a coarser k-mesh that both codes took, VASP's gap with the supercell's PAW files differs from our DFT code's in HSE06 by −0.001 eV (−0.1%), and in DD-RSH-CAM by +0.014 eV (+1.0%).", "DD-RSH-CAM's share of exact exchange comes from the electronic permittivity in r²SCAN, and wasn't made self-consistent. Fitted to the screening in the random-phase approximation on r²SCAN's bands, its inverse range is 1.35 Å⁻¹.", "The search can still miss a lower structure. In 91 settled defects of a random sample, twelve further random starting structures at each charge that they held lowered the least energy at some Fermi level by over 0.1 eV in 11, in r²SCAN's first supercell. The median of those falls was 0.4 eV (17% of the gap), and the largest 1.9 eV. Counting unstable charges too, 27 of 424 states fell by over 0.1 eV. This record's values include no such further random structures.", "To scale any error here, 0.1 eV is 7.2% of this crystal's gap in HSE06. The tests and other runs of ours that the methods' notes cite mostly used earlier builds of the programs."], "on r²SCAN+rVV10": ["Aligned by the mean electrostatic potential, HSE06's valence-band top lies 0.24 eV below r²SCAN+rVV10's, and its conduction-band bottom 0.18 eV above r²SCAN+rVV10's, whose gap is 0.98 eV with the supercell's settings. Unless it is said below, a deep level stays put while those edges move, so its depth changes by that edge's shift.", "With r²SCAN+rVV10, VASP also relaxed the states that are stable or nearly so in a larger supercell, of 114 atoms whose images lie 14.4 Å apart, and corrected them likewise. That changed their energies by −0.42 eV at 0, −0.57 eV at −1, −0.50 eV at −2, −0.62 eV at −3 and −0.67 eV at −4. In that cell they and the perfect crystal were last relaxed with four k-points in place of one, which by itself changed their energies by up to 0.03 eV. The results include those changes, while the structures and the relaxation that follows a capture are the first cell's. Any other charge takes the change of the nearest one that was repeated. Counting from the valence-band top, the first cell alone gave (0/−1) at 0.28 eV; (−1/−2) at 0.79 eV; (−2/−3) at 1.26 eV. A still larger cell might move (0/−1), (−2/−3) and the formation energy by up to as much again, either way.", "At a charge of −2, with two unpaired electrons and 76% of the atoms' spin on five Mo, it has 6 Se at 2.80 Å and 4 Mo at 3.40 Å, where Mo had 6 Se at 2.53 Å and 4 Mo at 3.31 Å. At a charge of −1, with one unpaired electron and 88% of the atoms' spin on six Mo, it has 6 Se at 2.79 Å and 2 Mo at 3.38 Å, where Mo had 6 Se at 2.53 Å and 2 Mo at 3.31 Å. At a charge of −3, with one unpaired electron and 77% of the atoms' spin on four Mo, it has 6 Se at 2.79 Å and 6 Mo at 3.39 Å, where Mo had 6 Se at 2.53 Å and 6 Mo at 3.31 Å. At a charge of 0, it has 6 Se at 2.76 to 2.86 Å, where Mo had 6 Se at 2.53 Å.", "At a charge of −2 the defect can capture a hole from the valence-band top, which frees 0.86 eV. The atoms then move, by 1.1 amu^½ Å in mass-weighted distance, and give 0.09 eV to phonons, so the emission peaks at 0.77 eV. By the forces that set off that motion, the phonons' mean energy is 14 meV, and so the Huang–Rhys factor is 6.1. That makes the band 0.08 eV wide at half its height in the cold, and 0.16 eV at 300 K. The two states' parabolas cross 1.7 eV up, which is the classical barrier to capture without light. Any error in HSE06's gap passes into these energies. Stiff modes rule the phonons' mean energy, so the Huang–Rhys factor is a lower bound. In our tests of an earlier version of this method in GaN, emission peaks were 0.15 to 0.9 eV too low, or 4 to 26% of its gap. This capture's relaxation rests on one k-point in the first supercell, and has no usable check on more. ", "Each layer's mean position in its plane was held, since in a supercell one defect can make whole layers slide, as it couldn't in a large crystal. The spin isn't settled, since in the first supercell, with three unpaired electrons the charge of −1 lies only about 0.06 eV higher than with one. No run was made at a positive charge, since the search stops where PBEsol shows no level of the defect's own for more holes, so such a state isn't ruled out. That near the conduction-band bottom, and at so high a charge, (−2/−3) may not lie in the gap at all, given the error of the correction for the cell's size. No sure result came of the search for a distortion that traps a hole at a charge of −4, so a lower state at a charge of −3 may have been missed.", "The size correction reaches 1.6 eV in the first supercell, so the energy at a charge of −4 is less sure.", "The chemical potentials rest on energies at 0 K in r²SCAN+rVV10, by our DFT code, of the elements, the host and any competing phases, each relaxed within its symmetry and searched for lower magnetic states in small cells. Those phases were picked from lists of known and predicted crystals by earlier calculations and learned potentials' estimates, so one may have been missed. Unmeasured cells that seem to be only the host with a little of the guest weren't counted."], "on HSE06": ["Our DFT code then relaxed the perfect cell and six of the defect's structures in HSE06, on the same lattice but without dispersion forces. The perfect cell's atoms moved by up to 0.02 Å, which gained 0.16 eV, and the defect's structures were given the same moves beforehand. The valence-band top and the gap of 1.41 eV are HSE06's by our DFT code for the crystal's own cell, whose atoms were relaxed likewise, but on a k-mesh and with its symmetry kept. That widened the gap by 0.02 eV.", "At each structure's end our DFT code searched for a lower electronic state, with the net spin free. The atoms were held in that search, so it can miss a state that is lower only once they have moved. At a charge of 0 the state that counts is that search's, with opposed moments and no net spin, and lies 0.05 eV below the state with no net spin from which the search began, which is part of its gain on relaxing.", "With r²SCAN+rVV10, VASP also relaxed the states that are stable or nearly so in a larger supercell, of 114 atoms whose images lie 14.4 Å apart, and corrected them likewise. That changed their energies by −0.42 eV at 0, −0.57 eV at −1, −0.50 eV at −2, −0.62 eV at −3 and −0.67 eV at −4. In that cell they and the perfect crystal were last relaxed with four k-points in place of one, which by itself changed their energies by up to 0.03 eV. HSE06 wasn't run in that cell, and its energies at those charges are given the same changes. A still larger cell might move a level by up to as much again, either way. Any other charge takes the change of the nearest one that was repeated.", "As the Fermi level rises through the gap, the defect's charge goes from 0 to −1, then −2, then −3. (0/−1) lies 0.05 eV above the valence-band top and 1.36 eV below the conduction-band bottom. (−1/−2) lies 0.82 eV above the valence-band top and 0.59 eV below the conduction-band bottom. (−2/−3) lies 1.08 eV above the valence-band top and 0.34 eV below the conduction-band bottom. No positive state was found to be stable in the gap.", "Counting from the valence-band top, the study from r²SCAN+rVV10's energies, in HSE06's gap of 1.39 eV on r²SCAN's structure, has (0/−1) at 0.14 eV; (−1/−2) at 0.86 eV; (−2/−3) at 1.14 eV.", "At a charge of −2, with two unpaired electrons and 71% of the atoms' spin on four Mo, it has 6 Se at 2.79 Å and 2 Mo at 3.39 Å, where Mo had 6 Se at 2.51 Å and 2 Mo at 3.31 Å. At a charge of −1, with one unpaired electron and 86% of the atoms' spin on six Mo, it has 6 Se at 2.80 Å and 4 Mo at 3.40 Å, where Mo had 6 Se at 2.51 Å and 4 Mo at 3.31 Å. At a charge of −3, with one unpaired electron and 78% of the atoms' spin on five Mo, it has 6 Se at 2.79 Å and 3 Mo at 3.38 Å, where Mo had 6 Se at 2.51 Å and 3 Mo at 3.31 Å. At a charge of 0, it has 6 Se at 2.76 to 2.85 Å, where Mo had 6 Se at 2.51 Å.", "The defect's own relaxation in HSE06 gained 0.08 eV at 0, 0.02 eV at −1, 0.01 eV at −2, 0.03 eV at −3 and 0.01 eV at −4.", "At a charge of −2 the defect can capture a hole from the valence-band top, which frees 0.82 eV. The atoms then move, by 0.9 amu^½ Å in mass-weighted distance, and give 0.02 eV to phonons, so the emission peaks at 0.79 eV. They relax too little within the cell for the phonons' energy to be told from noise, but by a classical estimate the band is 0.08 eV wide at half its height at 300 K. As it came, that energy is 26 meV, for a Huang–Rhys factor of 1.0, which is only for information. The two states' parabolas cross 6.5 eV up, which is the classical barrier to capture without light. Any error in HSE06's gap passes into these energies. With so little relaxation the barrier can't be told from noise either. This hybrid's light, as it's calculated here, wasn't checked against measurement. This capture's relaxation rests on one k-point in the first supercell, and has no usable check on more. ", "Each layer's mean position in its plane was held, since in a supercell one defect can make whole layers slide, as it couldn't in a large crystal. No run was made at a positive charge, since the search stops where PBEsol shows no level of the defect's own for more holes, so such a state isn't ruled out. No sure result came of the search for a distortion that traps a hole at a charge of −4, so a lower state at a charge of −3 may have been missed."], "on DD-RSH-CAM": ["Our DFT code then relaxed the perfect cell and six of the defect's structures in DD-RSH-CAM, on the same lattice but without dispersion forces. The perfect cell's atoms moved by up to 0.02 Å, which gained 0.14 eV, and the defect's structures were given the same moves beforehand. The valence-band top and the gap of 1.38 eV are DD-RSH-CAM's by our DFT code for the crystal's own cell, whose atoms were relaxed likewise, but on a k-mesh and with its symmetry kept. That widened the gap by 0.02 eV. DD-RSH-CAM's share of exact exchange falls from 100% at short range to 8% at long range, which is the inverse of the crystal's electronic permittivity, and is half way between at 0.4 Å. Where a band edge is made of d levels whose shell isn't full, DD-RSH-CAM's gap can be far too wide: by 1 to 3 eV in the monoxides from MnO to NiO (Liu et al., 2020, J. Phys.: Condens. Matter 32, 015502). In our tests it is 0.7 eV too wide in TiO₂, whose shell is empty, and in LiCoO₂, whose cobalt has no moment, it is 6.5 eV where HSE06 gives 4.2.", "At each structure's end our DFT code searched for a lower electronic state, with the net spin free. The atoms were held in that search, so it can miss a state that is lower only once they have moved. At a charge of 0 the state that counts is that search's, with opposed moments and no net spin, and lies 0.05 eV below the state with no net spin from which the search began, which is part of its gain on relaxing.", "With r²SCAN+rVV10, VASP also relaxed the states that are stable or nearly so in a larger supercell, of 114 atoms whose images lie 14.4 Å apart, and corrected them likewise. That changed their energies by −0.42 eV at 0, −0.57 eV at −1, −0.50 eV at −2, −0.62 eV at −3 and −0.67 eV at −4. In that cell they and the perfect crystal were last relaxed with four k-points in place of one, which by itself changed their energies by up to 0.03 eV. DD-RSH-CAM wasn't run in that cell, and its energies at those charges are given the same changes. A still larger cell might move a level by up to as much again, either way. Any other charge takes the change of the nearest one that was repeated.", "As the Fermi level rises through the gap, the defect's charge goes from 0 to −1, then −2, then −3. (0/−1) lies 0.05 eV above the valence-band top and 1.33 eV below the conduction-band bottom. (−1/−2) lies 0.82 eV above the valence-band top and 0.56 eV below the conduction-band bottom. (−2/−3) lies 1.07 eV above the valence-band top and 0.31 eV below the conduction-band bottom. No positive state was found to be stable in the gap.", "Counting from the valence-band top, the study from r²SCAN+rVV10's energies, in HSE06's gap of 1.4 eV, has (0/−1) at 0.14 eV; (−1/−2) at 0.86 eV; (−2/−3) at 1.14 eV. That puts (0/−1) 1.25 eV, (−1/−2) 0.53 eV and (−2/−3) 0.25 eV below HSE06's conduction-band bottom.", "At a charge of −2, with two unpaired electrons and 72% of the atoms' spin on four Mo, it has 6 Se at 2.79 Å and 2 Mo at 3.39 Å, where Mo had 6 Se at 2.51 Å and 2 Mo at 3.31 Å. At a charge of −1, with one unpaired electron and 86% of the atoms' spin on six Mo, it has 6 Se at 2.80 Å and 4 Mo at 3.40 Å, where Mo had 6 Se at 2.51 Å and 4 Mo at 3.31 Å. At a charge of −3, with one unpaired electron and 88% of the atoms' spin on six Mo, it has 6 Se at 2.79 Å and 3 Mo at 3.38 Å, where Mo had 6 Se at 2.51 Å and 3 Mo at 3.31 Å. At a charge of 0, it has 6 Se at 2.76 to 2.86 Å, where Mo had 6 Se at 2.51 Å.", "The defect's own relaxation in DD-RSH-CAM gained 0.08 eV at 0, 0.02 eV at −1, 0.01 eV at −2, 0.03 eV at −3 and 0.01 eV at −4.", "At a charge of −2 the defect can capture a hole from the valence-band top, which frees 0.82 eV. The atoms then move, by 0.9 amu^½ Å in mass-weighted distance, and give 0.02 eV to phonons, so the emission peaks at 0.80 eV. They relax too little within the cell for the phonons' energy to be told from noise, but by a classical estimate the band is 0.08 eV wide at half its height at 300 K. As it came, that energy is 25 meV, for a Huang–Rhys factor of 0.9, which is only for information. The two states' parabolas cross 6.7 eV up, which is the classical barrier to capture without light. Any error in DD-RSH-CAM's gap passes into these energies. With so little relaxation the barrier can't be told from noise either. This hybrid's light, as it's calculated here, wasn't checked against measurement. This capture's relaxation rests on one k-point in the first supercell, and has no usable check on more. ", "Each layer's mean position in its plane was held, since in a supercell one defect can make whole layers slide, as it couldn't in a large crystal. No run was made at a positive charge, since the search stops where PBEsol shows no level of the defect's own for more holes, so such a state isn't ruled out. No sure result came of the search for a distortion that traps a hole at a charge of −4, so a lower state at a charge of −3 may have been missed."]}, "run_times": ["HSE06 single point, with a search for lower states, in our DFT code, 2 runs (54 atoms): 351 to 1,113 s each on 8 vCPUs (AMD EPYC, Intel Xeon).", "HSE06 relaxation, with a search for lower states, in our DFT code, 7 runs (54 atoms): 194 to 2,328 s each on 8 vCPUs (AMD EPYC, Intel Xeon).", "HSE06 band edges of the host in our DFT code (6 atoms): 7 s on 16 vCPUs (AMD EPYC).", "HSE06 relaxation of the host's own cell in our DFT code (6 atoms): 10 s on 8 vCPUs (AMD EPYC).", "HSE06 band edges of the host in our DFT code (6 atoms): 25 s on 8 vCPUs (Intel Xeon).", "DD-RSH-CAM single point, with a search for lower states, in our DFT code, 2 runs (54 atoms): 367 to 1,110 s each on 8 vCPUs (AMD EPYC, Intel Xeon).", "DD-RSH-CAM relaxation, with a search for lower states, in our DFT code, 7 runs (54 atoms): 278 to 3,398 s each on 8 vCPUs (AMD EPYC, Intel Xeon).", "DD-RSH-CAM band edges of the host in our DFT code (6 atoms): 7 s on 16 vCPUs (AMD EPYC).", "DD-RSH-CAM relaxation of the host's own cell in our DFT code (6 atoms): 13 s on 8 vCPUs (AMD EPYC).", "DD-RSH-CAM band edges of the host in our DFT code (6 atoms): 30 s on 8 vCPUs (Intel Xeon).", "HSE06 single point of a reference in our DFT code, 2 runs (1 atoms): 11 to 14 s each on 8 vCPUs (AMD EPYC, Intel Xeon).", "r²SCAN+rVV10 single point, with a search for lower states, in our DFT code, 5 runs (54 atoms): 124 to 594 s each on 8 vCPUs (AMD EPYC, Intel Xeon).", "r²SCAN+rVV10 single point of a reference in our DFT code, 2 runs (1 atoms): 4 to 8 s each on 8 vCPUs (AMD EPYC, Intel Xeon).", "G₀W₀ of the host in our DFT code (6 atoms): 16 s on 16 vCPUs (AMD EPYC).", "G₀W₀ of a doped supercell in our DFT code (54 atoms): 101 s on 16 vCPUs (AMD EPYC)."]}